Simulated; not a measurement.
{"property": "binding of a point defect to a dislocation", "host": "InP", "host_structure": "zinc-blende", "dislocation": "perfect 60° dislocation", "burgers_vector": "1/2⟨110⟩, 4.18 Å long", "line": "⟨110⟩", "glide_plane": "{111}", "core": "P core", "form": "glide set, with a 5/7 ring and a single period (rings as seen along the line)", "defect": "Al in place of In", "series": ["Substitutes for In, and its vacancy, at the perfect 60° dislocation (P core) in InP, by defect", "Al in place of In at the dislocations of InP, by dislocation"], "definition": "The defect's energy in the perfect crystal less that at its best place found at the core, each over the same cell without it, so that a positive value means attraction. The defect is defined by the atoms added and removed, and may take any shape. The main value has the Fermi level 63% of the way up each method's own gap, which is about as near to the middle as the clean cores stay neutral in HSE06, and on each side the charge that HSE06 makes stable there, among those found. The cores' own bands keep their filling.", "cell": "A periodic cell of 576 atoms, 16.7 Å long along the line, has two straight dislocations of opposite sign. Each lies 20 Å from the nearest other, and the cell was strained to cancel its mean stress, except along the line. They were begun undissociated, and the cell is too small for widely split partials. The two cores are chemically unlike, and can carry opposite charges, which shifts each one's electrostatic potential. One dislocation takes the defect.", "method": "Plane-wave PAW DFT in our DFT code, at 0 K, with no vibrations or spin–orbit coupling. Every run has a cutoff of 330 eV (the middle of its fade, and below the program's default for many elements) and Gaussian smearing of 0.01 eV. r²SCAN relaxed the structures, at its own lattice. The values in HSE06 and a dielectric-dependent r²SCAN hybrid (10.3% exact exchange, which is 1/ε∞ in r²SCAN) are single points on those. Each supercell's energy follows our DFT code's search for lower electronic states, magnetic ones included. The reference is a perfect supercell of 576 atoms with the same length along the line. Forces are under 0.02 eV/Å, at the k-point (¼, ¼, ¼). Charged cells have Kumagai and Oba's correction, with r²SCAN's static permittivity (a mean of 12.7), and the two cells are aligned by the potential at the atoms farthest from the cores. A charge counts only where our own test finds its carriers bound to the defect, and not spread through the cell or along a core. A carrier that only a hybrid's own relaxation would trap is missed.", "search": "At the core the learned potential PET-MAD made 57 relaxations, from unlike sites and from random leaps. At each charge of the main search another learned potential relaxed 36 starts. DFT relaxed 24 structures: the lowest of those and some sites picked for their strain or bonding, and at other charges its own lowest and some with a bond opened. The perfect crystal was searched likewise, with 3 in DFT.", "known_errors": "This kind of calculation missed its small check against measurements. In Si, r²SCAN binds neutral O 44% and neutral B 90% more strongly than measured, and neutral Au 53% more weakly, though measurements average over sites. A weaker check of sites, mostly against images of nitride alloys, passed with 9 of 10: in eight cases in GaN, AlN and diamond (four from one experiment) r²SCAN puts the solute on the observed side of the core, as its size alone would, and in GaN it picks the dislocation that gathers more Al, but not the one that gathers more Mg. Binding energies in other hosts, and the charge levels, are unchecked. In 15 repeats, a cell with 1.8 times the atoms changed r²SCAN's binding by 0.025 eV (3%) on average, and by up to 0.08 eV (20%) for a charged dopant in GaAs. In 5, a longer line changed it by 0.016 eV (1%) on average. In 29 random cases, two searches from different seeds, one twice as wide and neither with exchanges of atoms, gave main values within 0.05 eV in 25. For a vacancy and an interstitial in SiC they differed by 0.6 and 0.7 eV (19 and 66%). In 6 cases the energy at some charge differed by over 0.1 eV, so the other charges and the levels are less sure. On 67 bindings in 14 semiconductors, r²SCAN in VASP differed by 0.024 eV (2%) on average, and at most by 0.18 eV (43%), for Cu in InP. That leaves out five in which VASP ended in another spin state, and those in which it gave no value. In 58 tests of r²SCAN, PBEsol and RPBE on small cells, these settings gave forces within 0.5% of those at 600 eV with the default cores.", "charge": {"at_the_core": 0, "in_the_perfect_crystal": 0}, "binding_energy_eV": {"r²SCAN": 0.18, "HSE06": 0.21, "dielectric-dependent r²SCAN hybrid": 0.2}, "by_charge": {"+2": {"r²SCAN at the core": "4 P at 2.33–2.42 Å, 0.0 μB", "r²SCAN in the perfect crystal": "leaves holes in a band"}, "+1": {"r²SCAN at the core": "4 P at 2.33–2.40 Å, 1.0 μB", "r²SCAN in the perfect crystal": "not calculated"}, "0": {"r²SCAN at the core": "4 P at 2.32–2.43 Å, 0.0 μB", "r²SCAN in the perfect crystal": "4 P at 2.40 Å, 0.0 μB", "binding_eV": {"r²SCAN": 0.18, "HSE06": 0.21}}, "−2": {"r²SCAN at the core": "leaves electrons in a band", "r²SCAN in the perfect crystal": "leaves electrons in a band"}}, "charge_levels": {"about": "Transitions between the charges that count, in eV above the perfect crystal's valence edge, so with no shallow, hydrogen-like ones. HSE06 has only the charges that r²SCAN makes stable, or nearly so, in or near its gap, at the core or in the crystal. The core's are given only within the window in which the clean core stays neutral, as judged by the clean array's bands and by opening or forming a bond to trap two carriers, with like trials of one.", "r²SCAN": {"crystal's_gap": 1.03, "in_the_perfect_crystal": "none found", "window": [0.53, 0.89], "at_the_core": "none found", "binding_eV_with_the_Fermi_level_at_the_window's_ends": [0.24, 0.18]}, "HSE06": {"crystal's_gap": 1.36, "in_the_perfect_crystal": "none found", "window": [0.81, 1.2], "at_the_core": {"+2/0": 0.84}, "binding_eV_with_the_Fermi_level_at_the_window's_ends": [0.21]}}, "by_place": {"about": "r²SCAN's binding at each unlike place that it relaxed, with the charge 0 there and in the perfect crystal.", "columns": ["x from the core's middle (Å)", "y", "the clean site's volume (% over the crystal's)", "nearest atoms", "binding (eV)"], "rows": [[-1.7, -2.5, -4.9, "4 P at 2.32–2.43 Å", 0.18], [1.6, -2.5, -6.5, "4 P at 2.34–2.40 Å", 0.17], [-5.1, -2.3, -2.8, "4 P at 2.34–2.43 Å", 0.07], [-8.4, 11.4, 0.0, "4 P at 2.40–2.41 Å", 0.0, "between the dislocations"], [-1.8, 1.0, -2.5, "4 P at 2.35–2.53 Å", -0.09], [-1.7, -2.5, -4.9, "4 P at 2.33–2.43 Å", -0.2], [1.5, -2.4, -6.5, "4 P at 2.34–2.43 Å", -0.29], [1.6, -2.6, -6.5, "4 P at 2.34–2.40 Å", -0.33], [1.3, 4.3, 8.2, "4 P at 2.42–2.53 Å", -0.39]]}, "structures_in_r²SCAN": {"about": "Of the main states. Atoms are given in Å from the guest, with z along the line, and at the core y normal to {111}. The crystal's nearest neighbours are 2.56 Å apart. A Löwdin charge depends on its basis, and suits only a comparison of the two places.", "clean_core": {"period_ang": 4.18, "in_8.35_ang_of_line": {"rings_of_3_4_5_or_7_atoms": {"5": 2, "7": 6}, "atoms_without_their_four_usual_neighbours": {"P bonded to 2 In and 1 P": 2, "P bonded to 3 In and 1 P": 2}}, "shortest_and_longest_bonds_ang": {"In–P": [2.49, 2.72], "P–P": [2.21, 2.21]}, "least_and_greatest_bond_angle_deg": [83, 136]}, "at_the_core": {"ang_from_the_core's_middle": 3.0, "side": "the extra half-plane's (compressed)", "clean_site's_Voronoi_volume_percent_over_the_crystal's": -4.9, "clean_site's_neighbours": {"P": 4}, "electron's_potential_energy_at_the_clean_site_over_the_far_atoms'_eV": 0.25, "nearest_atoms": "4 P at 2.32–2.43 Å", "ang_off_its_site": 0.06, "host_atoms_that_moved_over_0.3_bonds": 0, "Lowdin_charge_e": 0.4, "moment_added_to_the_cell_muB": 0.0, "atoms": ["Al 0.00 0.00 0.00", "P 0.93 -0.90 1.93", "P -2.27 -0.65 0.04", "P 0.94 -0.86 -2.02", "P 0.65 2.32 0.30", "In 3.23 0.10 1.66", "P 2.57 2.54 1.42", "In -3.41 0.27 -2.00", "In -0.25 3.55 -1.77", "In 1.01 -3.39 1.86", "In -3.41 0.27 2.13", "In -2.49 -3.19 -0.08", "In 3.22 0.14 -2.46", "In -0.03 0.03 4.11", "In -0.03 0.04 -4.16", "In 1.01 -3.35 -2.28", "In -0.22 3.55 2.35", "P -2.79 2.77 -1.82", "P 4.42 -0.76 -0.43", "P -2.77 2.76 2.36", "P 2.61 2.60 -2.71"]}, "in_the_perfect_crystal": {"nearest_atoms": "4 P at 2.40 Å", "ang_off_its_site": 0.0, "host_atoms_that_moved_over_0.3_bonds": 0, "Lowdin_charge_e": 0.41, "moment_added_to_the_cell_muB": 0.0, "relaxation_volume_from_the_cell's_pressure_ang3": -12.1, "atoms": ["Al 0.00 0.00 0.00", "P 0.00 2.40 0.00", "P -2.27 -0.80 0.00", "P 1.13 -0.80 1.97", "P 1.13 -0.80 -1.97", "In 3.58 0.00 2.06", "In -1.19 3.37 2.07", "In 1.19 -3.37 2.06", "In 3.57 0.00 -2.07", "In -3.58 0.00 2.07", "In -1.19 3.37 -2.07", "In 1.19 -3.37 -2.07", "In 2.38 3.37 0.00", "In -3.57 0.00 -2.07", "In -2.38 -3.37 0.00", "In 0.00 0.00 4.14", "In 0.00 0.00 -4.14"]}}, "run_times": ["r²SCAN relaxation of the host alone in the dipole's cell, with a search for lower electronic states, in our DFT code (576 atoms): 53 s on one H200.", "a search of a defect's sites and shapes, with the learned potential PET-MAD, 2 runs (576 atoms): 209 to 232 s each on 16 vCPUs (AMD EPYC).", "r²SCAN relaxation of the defect in the dipole's cell, with a search for lower electronic states, in our DFT code, 24 runs (576 atoms): 49 to 399 s each on one H100.", "relaxations with a learned potential, and not DFT, 7 runs (576 atoms): 2 to 21 s each on one shared H100.", "r²SCAN relaxation of the host after the guest has left, in the dipole's cell, with a search for lower electronic states, in our DFT code, 5 runs (576 atoms): 51 to 78 s each on one H100.", "HSE06 single point of the defect in the dipole's cell, with a search for lower electronic states, in our DFT code, 2 runs (576 atoms): 125 to 128 s each on one H100.", "HSE06 single point of the host alone in the dipole's cell, with a search for lower electronic states, in our DFT code (576 atoms): 116 s on one H100.", "r²SCAN relaxation of carriers that the clean core traps, in the dipole's cell, with a search for lower electronic states, in our DFT code (576 atoms): 379 s on one H200.", "HSE06 single point of carriers that the clean core traps, in the dipole's cell, with a search for lower electronic states, in our DFT code (576 atoms): 240 s on one H200.", "r²SCAN relaxation of carriers that the clean core traps, in the dipole's cell, with a search for lower electronic states, in our DFT code, 7 runs (576 atoms): 55 to 415 s each on one H100.", "HSE06 single point of carriers that the clean core traps, in the dipole's cell, with a search for lower electronic states, in our DFT code, 2 runs (576 atoms): 127 to 142 s each on one H100.", "dielectric-dependent r²SCAN hybrid single point of the defect in the dipole's cell, with a search for lower electronic states, in our DFT code (576 atoms): 156 s on one H100.", "dielectric-dependent r²SCAN hybrid single point of the host alone in the dipole's cell, with a search for lower electronic states, in our DFT code (576 atoms): 153 s on one H100.", "r²SCAN relaxation of the host alone in the perfect supercell, with a search for lower electronic states, in our DFT code (576 atoms): 46 s on one H100.", "r²SCAN relaxation of the defect in the perfect supercell, with a search for lower electronic states, in our DFT code, 3 runs (576 atoms): 49 to 65 s each on one H100.", "HSE06 single point of the defect in the perfect supercell, with a search for lower electronic states, in our DFT code (576 atoms): 124 s on one H100.", "HSE06 single point of the host alone in the perfect supercell, with a search for lower electronic states, in our DFT code (576 atoms): 111 s on one H200.", "dielectric-dependent r²SCAN hybrid single point of the defect in the perfect supercell, with a search for lower electronic states, in our DFT code (576 atoms): 165 s on one H100.", "dielectric-dependent r²SCAN hybrid single point of the host alone in the perfect supercell, with a search for lower electronic states, in our DFT code (576 atoms): 148 s on one H200."]}